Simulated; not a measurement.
{"formula": "Ti3Pt2Ga2", "space_group": "C2/m", "property": "orbital make-up of the electronic states", "method": {"name": "r²SCAN, with Löwdin's projections of the states", "program": "our DFT code", "known_error": "In our tests on 61 crystals, our DFT code and VASP agreed within 0.05 eV on a centre and 1 point on a share nine times in ten, but another choice of orbitals often changes a share by 10 to 60% of itself, and typically moves a centre by 0.1 eV, or by 0.3 for an early metal's d and 0.7 for a metal's p."}, "notes": ["Our DFT code projects the states on free atoms' orbitals, made orthogonal by Löwdin's method, and our own script averages over energy, so counts and shares are approximate.", "A shell's centre is the mean energy of the middle 80% of its filled states, over all its element's atoms, and its marks are the means around their 10% and 90% points. Its count includes its share of the bonds, so a formally empty shell has one too.", "Energies are from the Fermi level, and states are counted down to −12 eV, or −17 for Ti 3d, Ga 4s and Ga 4p. A shell may have gaps between its marks, so its centre is a mean and needn't be a level. Weight in a distant band can pull a mark far out, and the centre too.", "Densities of states are of both spins, and are converged to about 5%, except beside narrow peaks and in dips. Those at the Fermi level are averaged over about 0.1 eV, so beside a steep edge they take in its tail.", "The rest of the states lies in shells that aren't named, such as most elements' outer s, or in no orbital, as between the atoms. Most metals' empty p shells aren't projected on, so their neighbours' counts and shares take in part of that weight.", "These states are calculated without spin–orbit coupling, which would split Pt 5d.", "The remaining notes are on the crystal's structure and ground state.", "r²SCAN can give a metal moments that are too large, or that the real one lacks, and can choose the wrong order."], "caution": "The crystal's structure or ground state is in some doubt; see the notes after the results.", "structure": {"cell": {"a": 18.534, "b": 2.883, "c": 8.465, "beta": 103.5}, "sites": [["Ti", "2a", 0, 0, 0], ["Ti", "2c", 0, 0, 0.5], ["Ti", "4i", 0.2003, 0, 0.3433], ["Ti", "4i", 0.2022, 0, 0.8616], ["Pt", "4i", 0.3435, 0, 0.4219], ["Pt", "4i", 0.3569, 0, 0.9258], ["Ga", "4i", 0.4311, 0, 0.2221], ["Ga", "4i", 0.4327, 0, 0.7086]], "relaxed_in": "r²SCAN", "starting_structure": "a calculated one from the Alexandria database"}, "values": {"filled_shells": {"Ti 3d": {"electrons_per_atom": 2.8, "centre_eV": -1.95, "lower_mark_eV": -5.2, "upper_mark_eV": -0.3}, "Pt 5d": {"electrons_per_atom": 8.9, "centre_eV": -4.26, "lower_mark_eV": -5.5, "upper_mark_eV": -2.5}, "Ga 4s": {"electrons_per_atom": 1.1, "centre_eV": -7.09, "lower_mark_eV": -10.0, "upper_mark_eV": -2.2}, "Ga 4p": {"electrons_per_atom": 2.5, "centre_eV": -3.63, "lower_mark_eV": -7.8, "upper_mark_eV": -0.8}}, "states_at_the_fermi_level_per_eV_per_atom": 0.39, "mean_states_per_eV_per_atom_in_ranges_from_the_fermi_level": {"−1.5 to 0 eV": 0.69, "−0.3 to 0 eV": 0.55, "0 to 0.3 eV": 0.51, "0 to 1.5 eV": 0.97}, "shares_at_the_fermi_level_percent": {"Ti 3d": 68, "Pt 5d": 14, "Ga 4p": 12, "the rest": 6}, "states_at_the_fermi_level_per_eV_per_atom_of_its_element": {"Ti 3d": 0.62, "Pt 5d": 0.19, "Ga 4s": 0.007, "Ga 4p": 0.16}}, "ground_state": {"method": "r²SCAN", "program": "our DFT code", "energy_above_hull_meV_per_atom": 90, "magnetic_order": "antiferromagnetic", "kind_of_order_is_decided_in_this_method": false}, "notes_on_the_results": {"notes": ["Within 1.5 eV of the Fermi level the density of states, per eV and atom and averaged over about 0.1 eV, is highest (1.27) at +1.25 eV. Within 1.5 eV of the Fermi level it is lowest (0.39) at the Fermi level.", "The remaining notes are on the crystal's structure and ground state.", "The crystal's relaxation began in space group Immm with 7 atoms in the primitive cell, and didn't keep that symmetry.", "The magnetic order is undecided, since the lowest states are too close to rank with confidence.", "Against the structure on which the magnetic orders were first compared, the lowest one's relaxation shifts atoms by up to 0.16 Å."]}, "run_times": {"this_property": ["Our DFT code, r²SCAN single point with density of states (28 atoms, 12×12×12 k-mesh, 23×23×23 k-mesh for the density of states, spin-polarised): 82 min on 32 vCPUs (Intel Xeon)."]}}